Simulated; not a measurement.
{"formula": "NdBi2O4Cl", "space_group": "P4/mmm", "property": "effective masses", "method": {"name": "r²SCAN without spin–orbit coupling or phonons, as the bare bands' conductivity masses, averaged over each edge's carriers at 300 K", "program": "Our DFT code and BoltzTraP2 26.3.1", "known_error": "We have no test with 4f electrons in the core, and in our tests against HSE06 with spin–orbit coupling, r²SCAN's mean masses were 8% off for the electrons of 12 semiconductors and 13% off for the holes of nine, which were mostly too light."}, "notes": ["A carrier's mass is the harmonic mean over directions.", "The distance to the next band is the least at one k-point, among the states within 0.1 eV of the edge.", "Spin–orbit coupling on its heavy atoms can change the masses markedly.", "Real 4f levels, which are left out, can lie within the gap, and then take the place of a band edge.", "The remaining notes are on the crystal's structure and ground state.", "Nd is calculated as trivalent, with its 4f electrons held in the core, so their moment and levels are left out. Its PAW file is pslibrary's, regenerated with an added f projector that was set by agreement with VASP.", "The gap in r²SCAN is typically 20 to 30% too narrow, by our tests.", "With spin–orbit coupling a gap in r²SCAN is usually too narrow, so it needn't be nearer the real one than the gap without.", "The ground state's values with spin–orbit coupling are our DFT code's without it, plus the changes that VASP finds in r²SCAN, since our DFT code can't add it with our PAW files that hold 4f electrons in the core."], "caution": "The crystal's structure or ground state is in some doubt; see the notes after the results.", "values": {"electron_mass_mₑ": 0.3, "electron_masses_by_direction_mₑ": {"in the ab plane": 0.25, "along c": 0.53}, "electron_density_of_states_mass_mₑ": 0.32, "effective_density_of_conduction_states_at_300_K_per_cm3": 4.4e+18, "conduction_bottom_at": "Γ", "distance_to_the_next_conduction_band_eV": 2.25, "hole_mass_mₑ": 1.2, "hole_masses_by_direction_mₑ": {"in the ab plane": 1.0, "along c": 1.8}, "hole_density_of_states_mass_mₑ": 2.3, "effective_density_of_valence_states_at_300_K_per_cm3": 8.9e+19, "valence_top_at": "R", "distance_to_the_next_valence_band_eV": 0.34}, "structure": {"cell": {"a": 3.925, "c": 9.087}, "sites": [["Nd", "1a", 0, 0, 0], ["Bi", "2h", 0.5, 0.5, 0.281], ["O", "4i", 0, 0.5, 0.1621], ["Cl", "1b", 0, 0, 0.5]], "relaxed_in": "r²SCAN", "starting_structure": "a measured one from the Crystallography Open Database"}, "ground_state": {"method": "r²SCAN", "program": "our DFT code", "energy_above_hull_meV_per_atom": 0, "magnetic_order_without_4f_moments": "none"}, "notes_on_the_results": {"notes": ["The remaining notes are on the crystal's structure and ground state.", "The ground state's band edges weren't searched for again with spin–orbit coupling, so its gap with that may be too wide."]}, "run_times": {"this_property": ["Our DFT code, r²SCAN single point with band energies, 2 runs (8 atoms, 64 k-points): 9 s (bands at 50 k-points) and 9 s (bands at 60 k-points) on 4 vCPUs (AMD EPYC).", "Our DFT code, r²SCAN single point with band energies, 4 runs (8 atoms, 64 k-points): from 8 s to 9 s (both of those: bands at 320 k-points) on 16 vCPUs (AMD EPYC), summing to 35 s.", "BoltzTraP2, band interpolation and Boltzmann transport (8 atoms, 3 bands, 569 irreducible k-points): 25 s on 4 vCPUs (AMD EPYC).", "Together these used 12 vCPU-minutes."]}}